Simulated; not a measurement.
{"formula": "Ti6PdAu", "space_group": "Pm-3", "property": "electric field gradients and quadrupole couplings", "method": {"name": "r²SCAN", "program": "our DFT code", "known_error": "In our tests on 74 crystals, none a known magnet or with a U, 83 quadrupole couplings lay typically 10% from the measured ones, but small ones can be far off, and in four salts with nearly degenerate d orbitals Fe's Mössbauer splittings were mostly 1.6 to 3 times too large."}, "notes": ["The gradients are for atoms at rest. Vzz is the tensor's principal value of largest size. A coupling is the size of eQVzz/h, for the isotope's tabulated quadrupole moment Q (Stone, IAEA, INDC(NDS)-0833, 2021).", "Spin–orbit coupling is left out, which can move the gradients at and beside Au. In our tests it moved some heavy elements' by next to nothing, and Bi's in Bi₂Se₃ by over half.", "The gradient at Pd is what is left of large parts that cancel. In our repeats of gradients over 0.3 × 10²¹ V/m² that passed our other checks, our DFT code's and VASP's sizes differed by over a quarter at 3 of 36 sites of Pd and 12 of 55 of Pt.", "The gradients are those of the magnetic state, whose order, uneven filling of the orbitals or slight distortion can give a site a gradient or an asymmetry that the structure's symmetry forbids. Where it makes a site's atoms differ, the largest is given. An NQR line leaves out the hyperfine field of that order, which would split it."], "caution": "Some of these results are doubtful; see the notes after them.", "values": {"sites": {"Ti": {"Vzz_1e21_V_per_m2": 3.82, "asymmetry": 0.05, "Vzz_axis": "along ⟨100⟩ (towards a neighbouring Ti)", "isotope": "49Ti", "quadrupole_coupling_size_MHz": 22.8, "highest_NQR_line_MHz": 4.89}, "Pd": {"Vzz_1e21_V_per_m2": -0.14, "asymmetry": 0.0, "isotope": "105Pd", "quadrupole_coupling_size_MHz": 2.24, "highest_NQR_line_MHz": 0.672}, "Au": {"Vzz_1e21_V_per_m2": null}}}, "structure": {"cell": {"a": 5.071}, "sites": [["Ti", "6f", 0.2511, 0, 0.5], ["Pd", "1a", 0, 0, 0], ["Au", "1b", 0.5, 0.5, 0.5]], "relaxed_in": "r²SCAN", "starting_structure": "a calculated one from the Open Quantum Materials Database"}, "ground_state": {"method": "r²SCAN", "program": "our DFT code", "energy_above_hull_meV_per_atom": 1, "magnetic_order": "antiferromagnetic"}, "notes_on_the_results": {"notes": ["In 10²¹ V/m², Vzz comes out as −0.49 (asymmetry 0.00) at Au. That isn't given as a value, since this run lacks the harder PAW data that we use for that element.", "Among the atoms of Ti, Vzz lies along 3 different directions.", "At Pd, a coarser mesh of k-points may change the gradient by up to a quarter, or by 0.04 × 10²¹ V/m² where it is small.", "The remaining notes are on the crystal's structure and ground state.", "DFT often gives a metal weak moments that the real one lacks, so this one's may not be real."]}, "run_times": {"this_property": ["Our DFT code, r²SCAN single point with electric field gradients, 2 runs (16 atoms, spin-polarised): 35 s (7×7×7 k-mesh) and 52 s (9×9×9 k-mesh) on 16 vCPUs (AMD EPYC)."]}}